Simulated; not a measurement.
{"formula": "BiCoF5", "space_group": "C2/c", "property": "orbital make-up of the electronic states", "method": {"name": "r²SCAN+U (U = 2.3 eV on Co), with Löwdin's projections of the states", "program": "our DFT code", "known_error": "In our tests on eleven compounds of Cr to Ni, VASP's U, which acts on other orbitals than our DFT code's, gave the d states 1 to 9 points more of the valence edge, in one made the lowest empty state another band's, and moved the d states' centre up by up to 0.4 eV and the anion's p down by up to 0.6 in the five where those were compared, while another choice of orbitals often changes a share by 10 to 60% of itself."}, "notes": ["Our DFT code projects the states on free atoms' orbitals, made orthogonal by Löwdin's method, and our own script averages over energy, so counts and shares are approximate.", "A shell's centre is the mean energy of the middle 80% of its filled states, over all its element's atoms, and its marks are the means around their 10% and 90% points. Its count includes its share of the bonds, so a formally empty shell has one too.", "What a shell has below the lowest energy that is counted, as in the 2s bands of N, O and F, is left out, so its count can be short.", "Energies are from the valence-band top, and states are counted down to −12 eV, or −17 for Bi 6s. A shell may have gaps between its marks, so its centre is a mean and needn't be a level. Weight in a distant band can pull a mark far out, and the centre too.", "The U lowers the filled states of the shell that it acts on and raises the empty ones, so these figures depend on its size.", "The shares of the highest filled and the lowest empty state are means over any states that are degenerate with them. Those within 0.3 eV can differ, since a flatter band nearby can outweigh that state.", "The rest of the states lies in shells that aren't named, such as most elements' outer s, or in no orbital, as between the atoms. Most metals' empty p shells aren't projected on, so their neighbours' counts and shares take in part of that weight.", "These states are calculated without spin–orbit coupling, which would split Bi 6p.", "The remaining notes are on the crystal's structure and ground state.", "In our tests on five chlorides and bromides, the gap in r²SCAN with a U was up to 1.5 eV too narrow. We have tested no fluoride, whose gap may be several eV too narrow.", "With spin–orbit coupling a gap in r²SCAN+U is usually too narrow, so it needn't be nearer the real one than the gap without.", "r²SCAN+U can choose the wrong magnetic order, or give one to a crystal that really has none."], "caution": "The crystal's structure or ground state is in some doubt; see the notes after the results.", "values": {"filled_shells": {"Bi 6s": {"electrons_per_atom": 1.9, "centre_eV": -8.17, "lower_mark_eV": -10.3, "upper_mark_eV": -1.6}, "Bi 6p": {"electrons_per_atom": 0.9, "centre_eV": -5.26, "lower_mark_eV": -6.1, "upper_mark_eV": -2.9}, "Co 3d": {"electrons_per_atom": 7.1, "centre_eV": -2.13, "lower_mark_eV": -5.3, "upper_mark_eV": -0.1}, "F 2p": {"electrons_per_atom": 5.7, "centre_eV": -3.91, "lower_mark_eV": -5.8, "upper_mark_eV": -2.3}}, "shares_within_0.3_eV_of_the_valence_band_top_percent": {"Co 3d": 83, "F 2p": 15, "Bi 6s": 1, "the rest": 1}, "shares_within_0.3_eV_of_the_conduction_band_bottom_percent": {"Co 3d": 86, "Bi 6p": 8, "F 2p": 3, "the rest": 3}, "shares_of_the_highest_filled_state_percent": {"Co 3d": 67, "F 2p": 26, "Bi 6s": 6, "the rest": 1}, "shares_of_the_lowest_empty_state_percent": {"Co 3d": 52, "Bi 6p": 32, "F 2p": 4, "the rest": 12}}, "structure": {"cell": {"a": 9.206, "b": 6.757, "c": 7.74, "beta": 114.67}, "sites": [["Bi", "4e", 0, 0.4462, 0.25], ["Co", "4a", 0, 0, 0], ["F", "4e", 0, 0.0985, 0.25], ["F", "8f", 0.0083, 0.307, 0.9645], ["F", "8f", 0.2361, 0.0186, 0.6228]], "relaxed_in": "r²SCAN+U (U = 2.3 eV on Co)", "starting_structure": "a calculated one from the Alexandria database"}, "ground_state": {"method": "r²SCAN+U", "program": "our DFT code", "energy_above_hull_meV_per_atom": 65, "magnetic_order": "antiferromagnetic"}, "notes_on_the_results": {"notes": ["The remaining notes are on the crystal's structure and ground state.", "The electrons with a U may settle in several states, and this is the lowest that a search found in this cell."]}, "run_times": {"this_property": ["Our DFT code, r²SCAN+U single point with density of states (14 atoms, 100 k-points, 968-point k-mesh for the density of states, spin-polarised): 91 s on 16 vCPUs (AMD EPYC)."]}}